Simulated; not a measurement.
{"formula": "C18H20Ag2N8", "space_group": "P-1", "property": "Bader charges", "method": {"name": "r²SCAN+rVV10, with Bader's analysis of the density", "program": "our DFT code", "known_error": "In our tests on over 100 crystals, our DFT code's and VASP's mean charges of an element differed by 0.01 e in the median, and by about 0.3 e at most, in perchlorates, where our DFT code's match a calculation with all the electrons."}, "notes": ["Sites are numbered by element in the order of the structure's list, and are given only where an element's atoms differ by 0.05 e or more.", "A Bader charge is not an oxidation state: in a salt it's usually smaller, and in an alloy it also counts how the atoms share the space.", "Our own script averages the atoms' charges, and gives any maximum of the density on a bond between two like atoms of a non-metal or metalloid to those atoms.", "The remaining notes are on the crystal's structure and ground state.", "In a crystal of molecules, the gap in r²SCAN+rVV10 was typically 35 to 45% narrower than by G₀W₀ in our tests."], "caution": "The crystal's structure or ground state is in some doubt; see the notes after the results.", "values": {"mean_charges_e": {"Ag": 0.45, "C": 0.4, "N": -1.39, "H": 0.15}, "charges_of_unlike_sites_e": {"C1": -0.01, "C2": 0.81, "C3": -0.02, "C4": -0.02, "C5": 0.34, "C6": 0.02, "C7": 0.81, "C8": 1.28, "C9": 0.35, "N1": -1.45, "N2": -1.32, "N3": -1.45, "N4": -1.33, "H1": 0.11, "H2": 0.05, "H3": 0.05, "H4": 0.53, "H5": 0.09, "H6": 0.06, "H7": 0.05, "H8": 0.52, "H9": 0.06, "H10": 0.03}, "mean_basin_volumes_Å3": {"Ag": 25.0, "C": 9.7, "N": 16.9, "H": 5.3}}, "structure": {"cell": {"a": 6.706, "b": 6.786, "c": 10.917, "alpha": 93.57, "beta": 96.48, "gamma": 70.72}, "sites": [["Ag", "2i", 0.2819, 0.0482, 0.4212], ["C", "2i", 0.0451, 0.6424, 0.0873], ["C", "2i", 0.1006, 0.2004, 0.5583], ["C", "2i", 0.146, 0.3013, 0.9862], ["C", "2i", 0.1918, 0.4432, 0.0737], ["C", "2i", 0.2283, 0.8068, 0.8244], ["C", "2i", 0.2163, 0.6345, 0.7311], ["C", "2i", 0.3928, 0.9304, 0.2563], ["C", "2i", 0.3958, 0.3822, 0.151], ["C", "2i", 0.5991, 0.4164, 0.3468], ["N", "2i", -0.0326, 0.2916, 0.6199], ["N", "2i", 0.4013, 0.4455, 0.2675], ["N", "2i", 0.4284, 0.8698, 0.1565], ["N", "2i", 0.4323, 0.7357, 0.8986], ["H", "2i", 0.0827, 0.7532, 0.1536], ["H", "2i", 0.1034, 0.8427, 0.8862], ["H", "2i", 0.0677, 0.6824, 0.6715], ["H", "2i", 0.262, 0.5361, 0.3018], ["H", "2i", 0.2591, 0.1461, 0.9778], ["H", "2i", 0.2148, 0.9498, 0.7777], ["H", "2i", 0.2235, 0.4954, 0.7788], ["H", "2i", 0.4425, 0.7746, 0.9911], ["H", "2i", 0.5829, 0.5611, 0.4007], ["H", "2i", 0.622, 0.2911, 0.4112]], "relaxed_in": "r²SCAN+rVV10", "starting_structure": "a measured one from the Crystallography Open Database"}, "ground_state": {"method": "r²SCAN+rVV10", "program": "our DFT code", "energy_above_hull_meV_per_atom": 216, "magnetic_order": "none"}, "notes_on_the_results": {"notes": ["The remaining notes are on the crystal's structure and ground state.", "The crystal's relaxation moved far from the starting structure.", "Its volume ends 10% smaller and its cell's b ends 7% shorter than in the measured structure from which it began. The calculation leaves out thermal and zero-point expansion."]}, "run_times": {"this_property": ["Our DFT code, r²SCAN+rVV10 single point with Bader charges (48 atoms, 90 k-points): 32 s on 16 vCPUs (AMD EPYC)."]}}